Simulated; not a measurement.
{"formula": "La5Mg4Al4", "space_group": "I4/m", "property": "relaxed structure and formation energy", "method": {"name": "r²SCAN", "program": "dft", "known_error": "On alloys and other crystals with few anions or none in our tests, it missed measured formation enthalpies by 0.05 eV per atom and volumes by 1.5% on average. Its competing phases and elements may have used any of our builds. Put on one zero, their energies agreed within 0.13 meV per atom in nine of ten, but about one magnetic run in fifty ended in another state."}, "notes": ["A learned potential took the relaxation's first steps, and DFT finished it. No distortion of lower symmetry was looked for, except any that an order of spins or orbitals brings, so the crystal may be unstable against one.", "The hull is built from a list of measured and predicted phases of these elements, in the same method. Most of those were relaxed by a learned potential and then loosely by DFT, which in a few left the potential's cell as it was.", "The states at the Fermi level are averaged over about 0.1 eV.", "A label such as La1 counts that element's sites, in the structure's order.", "The formation energy is relative to double hcp La, hcp Mg and fcc Al.", "Our list of phases has no other structure of this formula, so none was compared."], "caution": "Some of these results are doubtful; see the notes after them.", "values": {"formation_energy_eV_per_atom": -0.267, "energy_above_hull_meV_per_atom": 76, "cohesive_energy_eV_per_atom": 3.41, "band_gap_eV": 0.0, "states_at_fermi_level_per_eV_per_atom": 0.7, "unenhanced_sommerfeld_coefficient_mJ_per_K2_per_mol_of_atoms": 1.64, "density_g_per_cm3": 4.12, "volume_Å3_per_atom": 27.9, "magnetic_order": "ferromagnetic", "kind_of_order_is_decided_in_this_method": false, "net_moment_μB_per_formula_unit": 2.34, "dimensions_of_bonding": 3, "is_polar": false, "nearest_neighbours_Å": {"Mg–Al": 2.86, "La–Al": 3.29}, "neighbours": {"La1": "4 Al at 3.29 Å and 8 La at 3.84 Å [distorted cuboctahedron]", "La2": "5 Al (1 at 3.30 and 4 at 3.37 Å), 4 Mg (1 at 3.53, 2 at 3.63 and 1 at 3.64 Å) and 4 La (2 at 3.84 and 2 at 3.87 Å)", "Mg": "3 Al (1 at 2.86 and 2 at 2.90 Å), 5 Mg (1 at 3.20 and 4 at 3.25 Å) and 4 La (1 at 3.53, 2 at 3.63 and 1 at 3.64 Å)", "Al": "3 Mg (1 at 2.86 and 2 at 2.90 Å) and 6 La (1 at 3.29, 1 at 3.30 and 4 at 3.37 Å)"}, "lowest_mixture_of_other_formulas": [{"formula": "LaAl", "space_group": "Cmcm", "share_of_atoms": 0.513, "formation_energy_eV_per_atom": -0.466, "structure_is_from": "the Materials Project"}, {"formula": "LaMg3", "space_group": "Fm-3m", "share_of_atoms": 0.41, "formation_energy_eV_per_atom": -0.152, "structure_is_from": "the Materials Project"}, {"formula": "LaAl2", "space_group": "Fd-3m", "share_of_atoms": 0.077, "formation_energy_eV_per_atom": -0.541, "structure_is_from": "the Materials Project"}], "energy_above_that_mixture_meV_per_atom": 76}, "structure": {"cell": {"a": 12.472, "c": 4.663}, "sites": [["La", "2a", 0, 0, 0], ["La", "8h", 0.2954, 0.3654, 0], ["Mg", "8h", 0.1045, 0.5747, 0], ["Al", "8h", 0.0532, 0.2585, 0]], "relaxed_in": "r²SCAN", "before_relaxation": {"source": "a calculated one from the Alexandria database", "space_group": "I4/m", "cell": {"a": 12.41, "c": 4.667}, "sites": [["La", "2a", 0, 0, 0], ["La", "8h", 0.2949, 0.3655, 0], ["Mg", "8h", 0.1053, 0.5756, 0], ["Al", "8h", 0.0529, 0.2564, 0]]}}, "notes_on_the_results": {"notes": ["The magnetic order is undecided, since the lowest states are too close to rank with confidence. DFT often gives a metal weak moments that the real one lacks, so this one's may not be real."]}, "run_times": {"relaxation_and_ground_state": ["The learned potential PET-MAD, first guess at the structure, which DFT may not use (13 atoms): 15 s on 4 vCPUs (AMD EPYC).", "r²SCAN single point, 4 runs (13 atoms): from 10 s (80 k-points, light settings) to 33 s (96 k-points, spin-polarised, light settings) on 4 vCPUs (AMD EPYC), summing to 89 s.", "r²SCAN single point, 8 runs (spin-polarised): from 19 s (13 atoms, 192 k-points, light settings) to 3.1 min (52 atoms, 48 k-points, light settings) on 16 vCPUs, summing to 7.5 min.", "r²SCAN relaxation, 2 runs (13 atoms, spin-polarised): 29 s (135 k-points, 5 steps) and 57 s (320 k-points, 3 steps) on 16 vCPUs.", "r²SCAN single point with band energies (13 atoms, 320 k-points, bands at 101 k-points, spin-polarised): 43 s on 16 vCPUs (AMD EPYC).", "Together these used 2.7 vCPU-hours."]}}